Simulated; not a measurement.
{"formula": "RbTl2MnS4", "space_group": "I-42m", "property": "magnetic ground state among collinear orders", "method": {"name": "r²SCAN+rVV10", "program": "dft", "known_error": "On metals of V to Ni other than oxides and halides in our tests, it told rightly whether a magnet has a net moment or is an antiferromagnet in 82 of 96, made strong magnets' net moments 14% too large on average, and gave moments to 13 of 22 that have no magnetic order. Its competing phases and elements may have used any of our builds. Put on one zero, their energies agreed within 0.13 meV per atom in nine of ten, but about one magnetic run in fifty ended in another state."}, "notes": ["The moments are spins alone, and a site's is that within a sphere whose radius is about 0.4 of its atom's shortest bond.", "The values with spin–orbit coupling rest on a further run, with no atom moved and the spins started along c. All the others leave it out.", "Plain r²SCAN's moments in the antiferromagnetic metals that we tested were about right where the measured ones are large, but 1 to 2 μB too high where those are about 2 μB or less. Plain r²SCAN also gives moments, small or large, to many metals that have no magnetic order."], "caution": "Some of these results are doubtful; see the notes after them.", "structure": {"cell": {"a": 7.246, "c": 7.806}, "sites": [["Rb", "2a", 0, 0, 0], ["Tl", "4d", 0, 0.5, 0.25], ["Mn", "2b", 0, 0, 0.5], ["S", "8i", 0.1987, 0.1987, 0.3787]], "relaxed_in": "r²SCAN+rVV10", "starting_structure": "a calculated one from the Alexandria database"}, "values": {"magnetic_order": "antiferromagnetic", "kind_of_order_is_decided_in_this_method": true, "net_moment_μB_per_formula_unit": 0.0, "site_moments_μB": {"Mn": [3.35, -3.35], "S": [0.04, -0.04]}, "with_spin_orbit": {"sizes_of_spin_moments_μB": {"Mn": 3.34}}, "without_it_on_the_same_k_points": {"sizes_of_spin_moments_μB": {"Mn": 3.34}}, "list_of_orders": [{"order": "the ground state's order (spins opposed in half of the Mn–Mn pairs at 6.44 Å and all at 7.25 Å)", "energy_meV_per_magnetic_atom": -40}, {"order": "spins opposed in all of the Mn–Mn pairs at 6.44 Å and none at 7.25 Å", "energy_meV_per_magnetic_atom": -28}, {"order": "spins opposed in half of the Mn–Mn pairs at 6.44 Å and half at 7.25 Å", "energy_meV_per_magnetic_atom": -23}, {"order": "parallel spins", "energy_meV_per_magnetic_atom": 0}]}, "ground_state": {"method": "r²SCAN+rVV10", "program": "dft", "energy_above_hull_meV_per_atom": 96}, "notes_on_the_results": {"notes": ["By their coarse meshes of k-points, the list's energies can be several meV off.", "Spins are opposed in half of the Mn–Mn pairs at 6.44 Å and in all at 7.25 Å. The spins form alternating (110) layers, 5.1 Å apart. With its spins parallel, the net moment is 3.61 μB per formula unit, which counts the spin outside the spheres too.", "This is the lowest state found from six collinear starts. The list's distances and energies, per Mn, are from rougher runs with fewer k-points, on the structure relaxed from parallel spins. With the full k-points, and relaxed only where that promised a gain, this state lies 37 meV per Mn below parallel spins. Relaxing this order promised next to no gain, so its structure is the one to which the parallel start relaxed.", "The ground state's bands, in r²SCAN+rVV10, touch or overlap only slightly, and that functional can close a real gap."]}}